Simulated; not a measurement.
{"formula": "FeSnOS", "space_group": "P4/nmm", "property": "dielectric response", "method": {"name": "r²SCAN+U (U = 2.5 eV on Fe) finite displacements for the vibrations and the Born charges, by forces and Berry phases, and PBEsol+U (U = 3.5 eV on Fe) perturbation theory for the electronic permittivity, at 0 K, in its magnetic order and averaged over that order's domains", "program": "dft", "known_error": "In our tests on magnetic insulators, nearly all with a U, PBEsol's electronic permittivity on its own structures was typically 17% above the measured one (17 crystals, whose mean errors ran from 5 to 40%), and in CrN, where it stood in as it does here, both permittivities were about 35% above those of one measured film."}, "notes": ["HSE06, or a U, can also open a gap in a crystal that is really a metal, and an insulator's response then doesn't apply to it.", "The indices and the reflectance, at normal incidence, hold well below the gap and above the vibrations, and the polarisability is by Clausius and Mossotti's relation. A single permittivity is a mean over directions, and the single index and the reflectance follow from the mean electronic permittivity. The principal indices are listed lowest first, and the birefringence is their spread.", "Tensors have x along a and y in the plane of a and b, and a Born tensor is that of the atom at its site's listed position, with a row for each direction of the field.", "The listed frequencies are harmonic, at Γ and transverse, with each degenerate set given once, and a negative one is imaginary. Stability away from Γ wasn't calculated.", "The remaining notes are on the crystal's structure and ground state.", "Without a U, r²SCAN can turn an insulating sulfide or selenide with moments into a metal, as r²SCAN did GaV₄S₈ in our tests, though most such metals had no gap in HSE06 either.", "r²SCAN can give a metal moments that are too large, or that the real one lacks, and can choose the wrong order."], "caution": "Some of these results are doubtful; see the notes after them.", "structure": {"origin_choice": 2, "cell": {"a": 4.033, "c": 8.596}, "sites": [["Fe", "2c", 0.25, 0.25, 0.018], ["Sn", "2c", 0.25, 0.25, 0.6667], ["O", "2a", 0.75, 0.25, 0], ["S", "2c", 0.25, 0.25, 0.3537]], "relaxed_in": "r²SCAN", "starting_structure": "a calculated one from the Open Quantum Materials Database"}, "values": {"static_permittivity": null, "electronic_permittivity": 13.2, "ionic_permittivity": null, "refractive_index": 3.64, "principal_refractive_indices": [2.87, 3.963, 3.963], "birefringence": 1.092, "reflectance_below_the_gap": 0.323, "electronic_polarisability_Å3_per_formula_unit": 14.5, "static_permittivity_tensor": null, "electronic_permittivity_tensor": [[15.7, 0, 0], [0, 15.7, 0], [0, 0, 8.24]], "born_charges_e": [{"site": "Fe", "mean": 2.33, "tensor": [[2.87, 0, 0], [0, 2.87, 0], [0, 0, 1.25]]}, {"site": "Sn", "mean": 4.16, "tensor": [[5.15, 0, 0], [0, 5.15, 0], [0, 0, 2.18]]}, {"site": "O", "mean": -2.42, "tensor": [[-2.94, 0, 0], [0, -2.94, 0], [0, 0, -1.4]]}, {"site": "S", "mean": -4.07, "tensor": [[-5.08, 0, 0], [0, -5.08, 0], [0, 0, -2.03]]}], "infrared_active_frequencies_cm-1": [-66, 28, 69, 229, 287, 420], "permittivity_that_each_adds": null, "other_optical_frequencies_cm-1": [22, 61, 103, 150, 158, 227, 240, 536], "highest_polar_longitudinal_frequency_cm-1": 460}, "ground_state": {"method": "r²SCAN", "program": "dft", "energy_above_hull_meV_per_atom": 189, "magnetic_order": "antiferromagnetic", "kind_of_order_is_decided_in_this_method": false}, "notes_on_the_results": {"notes": ["In r²SCAN the gap is under 0.3 eV, so the crystal was relaxed again in r²SCAN+U, with a U of 2.5 eV on Fe. These results are for that crystal, and the structure that is given is the one from which it began. The new cell is 8.0% larger, and its gap on the k-mesh is 0.89 eV.", "Perturbation theory here doesn't take r²SCAN with spin, so the electronic permittivity is PBEsol+U's, on the same structure. HSE06 gave no electronic permittivity. The response to a field didn't converge with the k-points of our usual mesh, and no finer one was run. So PBEsol stood in for HSE06, with a U of 3.5 eV on Fe. In our tests PBEsol+U's value was 8 to 34% above HSE06's in seven magnets, and 81% in one with a narrow gap, so it doesn't compare well with another crystal's in HSE06.", "The static permittivity is too unsure to count as a result. A vibration at Γ is imaginary, at 66i cm⁻¹, so in r²SCAN+U the crystal would distort, unless zero-point motion or heat holds it. The ions' response holds only at a minimum. Moving the atoms along the vibration at 66i cm⁻¹ would lower the space group to Aem2 or Pmn2_1, or further, depending on how its components are combined. From the electrons and the real vibrations alone, the static permittivity would be 23.7 in the plane of a and b and 12.2 along c, with a mean of 19.9. That leaves out a polar vibration that came out imaginary or at zero, so a real crystal's value may be far higher for a field along that vibration's dipole.", "The lowest optical vibration's kinetic energy is 75% S and 25% Sn, and the highest one's 93% O.", "In r²SCAN+U the crystal relaxed again to a c axis 7% longer than the given structure's. So the given structure's own values may differ.", "The crystal has no gap in r²SCAN, and a separate run found one of 0.72 eV in HSE06. That gap is without spin–orbit coupling, which could narrow or close it.", "With so narrow a gap the electronic permittivity can be far off.", "The structure's symmetry forbids piezoelectricity.", "A comparison in PBEsol, with a U of 3.5 eV on Fe, on the crystal relaxed again, gave no result. One of its runs stopped before its end. That relaxation, and any run in PBEsol with phonons or Berry phases, count in this record's times, but not in its values.", "The remaining notes are on the crystal's structure and ground state.", "The magnetic order is undecided, since the states that were compared may fill their orbitals differently.", "In its magnetic order, a distortion shifts atoms by up to 0.01 Å, which is averaged out in the structure that is given."]}, "run_times": {"this_property": ["r²SCAN+U single point, 2 runs (32 atoms, 16 k-points, spin-polarised): 99 s to 1.7 min each on 4 vCPUs (Intel Xeon).", "r²SCAN+U search for the lowest filling of the orbitals (32 atoms, 4 k-points, spin-polarised, light settings): 13 min on 4 vCPUs (Intel Xeon).", "r²SCAN+U relaxation, 3 runs (32 atoms, spin-polarised): from 53 s (36 k-points, 3 steps) to 66 s (36 k-points, 7 steps) on 16 vCPUs (Intel Xeon), summing to 2.9 min.", "r²SCAN+U single point with band energies, 3 runs (32 atoms, 72 k-points, spin-polarised): from 43 s (bands at 8 k-points) to 1.7 min (bands at 69 k-points) on 16 vCPUs (Intel Xeon), summing to 3.3 min.", "r²SCAN+U finite-difference Γ-point phonons with their ground state (32 atoms, 54 k-points, spin-polarised): 41 min on 16 vCPUs (Intel Xeon).", "r²SCAN+U single point with Berry-phase polarisation, 17 runs (32 atoms, 112 k-points, spin-polarised): 42 s to 7.4 min each on 16 vCPUs, summing to 71 min.", "HSE06 single point (32 atoms, 16 k-points, spin-polarised): 17 min on 16 vCPUs (Intel Xeon).", "HSE06 DFPT permittivity and Born charges with their ground state, with its SCF unconverged (32 atoms, 16 k-points, spin-polarised): 5.7 min on 32 vCPUs (Intel Xeon).", "HSE06 DFPT permittivity and Born charges with their ground state (32 atoms, 16 k-points, spin-polarised): 2.5 h on 32 vCPUs (Intel Xeon).", "PBEsol+U single point, 2 runs (32 atoms, 16 k-points, spin-polarised): 39 to 57 s each on 4 vCPUs (Intel Xeon).", "PBEsol+U single point, 2 runs (32 atoms, spin-polarised): 25 s (72 k-points) and 27 s (96 k-points) on 16 vCPUs.", "PBEsol+U search for the lowest filling of the orbitals (32 atoms, 4 k-points, spin-polarised, light settings): 4.7 min on 4 vCPUs (Intel Xeon).", "PBEsol+U single point with band energies, 8 runs (32 atoms, spin-polarised): from 38 s (80 k-points, bands at 44 k-points) to 87 s (80 k-points, bands at 69 k-points) on 16 vCPUs, summing to 7.8 min.", "PBEsol+U DFPT permittivity and Born charges with their ground state (32 atoms, 54 k-points, 432-point k-mesh for the field's response in a reduced basis, spin-polarised): 18 min on 32 vCPUs (Intel Xeon).", "PBEsol+U relaxation, 2 runs (32 atoms, spin-polarised): 45 s (80 k-points, 3 steps) and 85 s (36 k-points, 7 steps) on 16 vCPUs (Intel Xeon).", "PBEsol+U DFPT Γ-point phonons, permittivity and Born charges with their ground state, unfinished (32 atoms, 54 k-points, spin-polarised): 10 h on 16 vCPUs (Intel Xeon).", "Together these used 295 vCPU-hours."]}}